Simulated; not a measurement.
{"formula": "Cs4I3Br", "space_group": "Cmmm", "property": "effective masses", "method": {"name": "r²SCAN+rVV10 without spin–orbit coupling or phonons, as the bare bands' conductivity masses, averaged over each edge's carriers at 300 K", "program": "The DFT code and BoltzTraP2 26.3.1", "known_error": "We have no test on bands as narrow as its holes', whose masses depend strongly on the functional, and whose real carriers often hop as small polarons, while in our tests the electrons' masses of 12 semiconductors were 8% off HSE06's."}, "notes": ["A carrier's mass is the harmonic mean over directions.", "The distance to the next band is the least at one k-point, among the states within 0.1 eV of the edge.", "Spin–orbit coupling on its heavy atoms can change the masses markedly.", "The remaining notes are on the crystal's structure and ground state.", "The gap of a halide in r²SCAN+rVV10 is typically 25 to 35% too narrow, by our tests.", "With spin–orbit coupling a gap in r²SCAN+rVV10 is usually too narrow, so it needn't be nearer the real one than the gap without."], "values": {"electron_mass_mₑ": 0.37, "electron_density_of_states_mass_mₑ": 0.36, "effective_density_of_conduction_states_at_300_K_per_cm3": 5.4e+18, "conduction_bottom_at": "Γ", "distance_to_the_next_conduction_band_eV": 0.24, "hole_mass_mₑ": 5.7, "hole_masses_by_direction_mₑ": {"along c": 3.1, "along b": 9.5, "along a": 10}, "hole_density_of_states_mass_mₑ": 6.0, "effective_density_of_valence_states_at_300_K_per_cm3": 3.7e+20, "valence_top_at": "Γ", "distance_to_the_next_valence_band_eV": 0.0}, "structure": {"cell": {"a": 10.701, "b": 15.131, "c": 5.349}, "sites": [["Cs", "4g", 0.2382, 0, 0], ["Cs", "4j", 0, 0.2437, 0.5], ["I", "2c", 0.5, 0, 0.5], ["I", "4e", 0.25, 0.25, 0], ["Br", "2d", 0, 0, 0.5]], "relaxed_in": "r²SCAN+rVV10", "starting_structure": "a calculated one from the Alexandria database"}, "ground_state": {"method": "r²SCAN+rVV10", "program": "dft", "energy_above_hull_meV_per_atom": 47, "magnetic_order": "none"}, "run_times": {"this_property": ["r²SCAN+rVV10 single point with band energies (8 atoms, 24 k-points, bands at 27 k-points): 24 s on 4 vCPUs (Intel Xeon).", "r²SCAN+rVV10 single point with band energies, 5 runs (8 atoms, 24 k-points): from 4 s (bands at 41 k-points) to 31 s (bands at 320 k-points) on 16 vCPUs, summing to 64 s.", "BoltzTraP2, band interpolation and Boltzmann transport (8 atoms, 10 bands, 422 irreducible k-points): 10 s on 4 vCPUs (AMD EPYC).", "Together these used 19 vCPU-minutes."]}}